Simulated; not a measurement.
{"formula": "Al4C3", "space_group": "R-3m", "property": "Seebeck coefficient against doping and temperature", "of": {"carriers": "electrons"}, "method": {"name": "Boltzmann equation at a constant relaxation time, on r²SCAN's bands with spin–orbit coupling", "program": "The DFT code and BoltzTraP2 26.3.1", "known_error": "In our only tests with gaps over 1 eV in r²SCAN, on three oxides and TiCoSb, whose gaps reach 2.2 eV, it fell short of all 14 measured coefficients, typically by a third. Our checks add no k-points between the lines that a note describes, so a value can occasionally be off by several times what they show, above all where many bands cross near an edge, as in a supercell."}, "notes": ["Each mass is that of one parabolic band with as many electrons and the same conductivity or Seebeck coefficient.", "While one sign of carrier conducts, the coefficient depends on how the relaxation time changes with energy, and not on its length. The second set of values has scattering in proportion to the density of states, which in doped crystals missed measurements by more, nearly always falling short, and sometimes had the wrong sign.", "The highest power factor is sought among the dopings of 10¹⁷ to 10²¹ per cm³ that give the coefficient the carriers' own sign, and leave the Fermi level within 0.5 eV of the gap.", "Doping only moves the Fermi level in the static crystal's bands, which is crude at 10²¹ per cm³. Phonon drag and polarons are left out, and whether the crystal can be so doped or so heated isn't calculated.", "The remaining notes are on the crystal's structure and ground state.", "The gap in r²SCAN is typically 20 to 30% too narrow, by our tests."], "caution": "Some of these results are doubtful; see the notes after them.", "structure": {"cell": {"a": 3.337, "c": 24.948}, "sites": [["Al", "6c", 0, 0, 0.1301], ["Al", "6c", 0, 0, 0.2935], ["C", "3a", 0, 0, 0], ["C", "6c", 0, 0, 0.2168]], "relaxed_in": "r²SCAN", "starting_structure": "a measured one from the Crystallography Open Database"}, "values": {"net_doping_per_cm3": [1e+18, 1e+19, 1e+20, 1e+21], "seebeck_coefficient_microvolt_per_K": {"300 K": [-511, -317, -156, -36], "600 K": [-623, -425, -236, -69], "900 K": [-672, -474, -278, -96]}, "seebeck_coefficient_with_scattering_by_density_of_states_microvolt_per_K": {"300 K": [-433, -239, -82, -33], "600 K": [-551, -355, -178, -62], "900 K": [-621, -424, -237, -84]}, "seebeck_coefficient_by_axis_microvolt_per_K": {"a": {"300 K": [-516, -323, -162, -36], "600 K": [-628, -430, -240, -70], "900 K": [-675, -477, -281, -97]}, "c": {"300 K": [-462, -267, -92, -15], "600 K": [-548, -350, -161, -34], "900 K": [-598, -401, -207, -58]}}, "conductivity_over_relaxation_time_1e18_per_ohm_m_s": {"300 K": [0.074, 0.74, 7.1, 62], "600 K": [0.069, 0.69, 6.7, 61], "900 K": [0.065, 0.65, 6.4, 59]}, "conductivity_over_relaxation_time_by_axis_1e18_per_ohm_m_s": {"a": {"300 K": [0.099, 0.99, 9.8, 91], "600 K": [0.096, 0.96, 9.5, 89], "900 K": [0.093, 0.93, 9.3, 87]}, "c": {"300 K": [0.024, 0.24, 1.7, 3.9], "600 K": [0.013, 0.13, 1.1, 3.9], "900 K": [0.009, 0.089, 0.78, 3.7]}}, "undoped_seebeck_coefficient_microvolt_per_K": {"900 K": -650}, "undoped_seebeck_coefficient_with_scattering_by_density_of_states_microvolt_per_K": {"900 K": -902}, "undoped_seebeck_coefficient_by_axis_microvolt_per_K": {"a": {"900 K": -656}, "c": {"900 K": -539}}, "undoped_conductivity_over_relaxation_time_1e18_per_ohm_m_s": {"900 K": 0.00054}, "undoped_conductivity_over_relaxation_time_by_axis_1e18_per_ohm_m_s": {"a": {"900 K": 0.00077}, "c": {"900 K": 7.7e-05}}, "undoped_carriers_of_each_sign_per_cm3": {"900 K": 6600000000000000.0}, "fermi_level_above_the_conduction_band_bottom_eV": {"300 K": [-0.08, -0.02, 0.06, 0.26], "600 K": [-0.23, -0.11, 0.02, 0.25], "900 K": [-0.41, -0.23, -0.04, 0.25]}, "conductivity_mass_in_electron_masses": {"300 K": [0.38, 0.38, 0.4, 0.46], "600 K": [0.41, 0.41, 0.42, 0.47], "900 K": [0.43, 0.43, 0.44, 0.48]}, "seebeck_mass_in_electron_masses": {"300 K": [1.1, 1.2, 1.4, 1.2], "600 K": [1.4, 1.4, 1.4, 1.2], "900 K": [1.3, 1.3, 1.3, 1.1]}, "highest_power_factor_over_relaxation_time_1e10_W_per_m_K2_s": {"300 K": 20, "600 K": 46, "900 K": 68}, "doping_at_that_power_factor_per_cm3": {"300 K": 2e+20, "600 K": 3e+20, "900 K": 4e+20}, "seebeck_coefficient_at_that_power_factor_microvolt_per_K": {"300 K": -113, "600 K": -152, "900 K": -166}, "gap_of_these_bands_eV": 1.7}, "ground_state": {"method": "r²SCAN", "program": "dft", "energy_above_hull_meV_per_atom": 0, "magnetic_order": "none"}, "notes_on_the_results": {"notes": ["The bands have a gap of 1.70 eV, against a gap of 1.70 eV without spin–orbit coupling.", "Within 0.3 eV of their bottom, the conduction bands have minima at the zone-boundary point k = (0.5, 0, 0.5) (3 valleys). Here k is in the reciprocal axes of the conventional cell. Valleys with a barrier of under 15 meV between them count as one. Where two bands cross, the interpolation can make the crossing look like a valley.", "The sums count the calculated bands' states within 1.2 eV of the band edges, with BoltzTraP2's limit on the Fermi function's argument (fd._FD_XMAX) set to 60. For the second set, our script finds the mean squared velocity at each energy in bins of 0.005 meV, on up to eight randomly shifted k-meshes.", "BoltzTraP2 interpolated the bands from 1,382 k-points that symmetry leaves distinct, and misses further points near the edges by about 1 meV. The crystal's lattice planes lie up to 8.3 Å apart, so each k-point near a band edge was put on a line of 16 across the zone, at right angles to those planes. As a check, the sums were repeated with lines of half as many, and with a Fourier series that is smoother from one line to the next, each time with other random shifts. That changes the given tables of Seebeck coefficients and conductivities by 1% or less, with a coefficient's size taken as at least 86 μV/K and at most 500.", "The undoped values hang on the gap, and the coefficient above all on the assumption that electrons and holes have the same relaxation time. At 900 K they hold only for a perfect crystal, since a real one's defects can outnumber so few carriers. At 300 and 600 K so few carriers cross the gap that they aren't given.", "The values without an axis are for grains of all orientations side by side. It can conduct under 5% as well along c as it does at best, so the coefficient there is of little use."]}, "run_times": {"this_property": ["r²SCAN+SOC single point with band energies, 3 runs (7 atoms, 121 k-points): from 6 s (bands at 66 k-points) to 18 s (bands at 232 k-points) on 16 vCPUs, summing to 34 s.", "r²SCAN+SOC single point with band energies, 4 runs (7 atoms, 121 k-points): from 55 s (bands at 238 k-points) to 2.2 min (bands at 237 k-points) on 4 vCPUs (Intel Xeon), summing to 6.8 min.", "BoltzTraP2, band interpolation and Boltzmann transport, 3 runs (7 atoms, 7 bands): from 24 s to 33 s (both of those: 1,382 irreducible k-points) on 4 vCPUs (AMD EPYC), summing to 82 s.", "BoltzTraP2, band interpolation and search for valleys (7 atoms, 7 bands, 438 irreducible k-points): 7 s on 4 vCPUs (AMD EPYC).", "Together these used 42 vCPU-minutes."]}}